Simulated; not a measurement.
{"fragment": "NH2", "formula": "H2N", "covered_by": "hfac*, 3 in the cell, or 1.6 a nm²", "abbreviations": {"hfac": "hexafluoroacetylacetonate, C5HO2F6"}, "face": "Ir(211)", "about": "Part of a network of reactions for the thermal atomic layer deposition of Ir on itself. The slab was cut from the crystal at rev-vdW-DF2's lattice (a = 3.859 Å), and is 8.5 Å thick, with its lowest 50% of atoms held. It has (111) terraces three atoms wide, between (100) steps. In rev-vdW-DF2's tests of this slab with Cl, CO and an adatom, a finer k-mesh than the energies' moved an energy of adsorption by up to 0.008 eV (0.4%), a wider cell (where the site was the same) by 0.009 eV (0.5%), and more held layers by 0.02 eV (1.2%), where the percentages are of those energies' mean size.", "method": "Plane-wave PAW DFT in our DFT code. rev-vdW-DF2 made the structures and vibrations, from starts that learned potentials proposed, and r²SCAN+rVV10, optB88-vdW and RPBE are single points on those structures. optB88-vdW is close kin to rev-vdW-DF2, so their agreement shows little. RPBE has no dispersion, so it binds large fragments too weakly, to the slab and to each other. A star marks what is adsorbed. Energies are electronic, with no zero-point energy unless they say so. PET-MAD ran with D3 dispersion. The slab is Ir120, with its lowest 60 atoms held, in a cell of 1.82 nm² by 27.5 Å, with a dipole correction. Its k-mesh is 2×2 shifted for structures and 2×2 shifted for energies, which are extrapolated from a Gaussian smearing of 0.2 eV. Each energy had a search for lower electronic states. rev-vdW-DF2's also tested for a magnet, and the other methods have spin only where it found one. In a bond or a structure the slab's atoms are marked (s) and the layer's (l), and z is from the slab's highest atom under the layer alone. Atoms count as bonded within 1.22 times the sum of their covalent radii plus 0.1 Å, and hollows of different stacking aren't told apart. Wavenumbers are with the slab held still, so by the reduced mass the stretch of a bond to one of its atoms is too low, by up to about half where that atom is much the lighter. The layer is held still too, so the stretch of a heavy atom's bond to one of its light atoms can be several times too low. The layer's copies are spectators, and whatever the equation names is added to them. Every structure has that same count, which stay whole on the slab but are arranged anew, and its energy is taken against the layer alone, as its own search arranged it, which needn't be the lowest way. What is added can squeeze the spectators into the rest of a small cell, which can cost more than on a wide face at this coverage. Only a metal atom that is added, bare or in a complex, may bond to spectators, and not if one of its ligands is their like. Any other bond to one counts as another species, and so as another step. Whether such a layer would form, or last at a process's temperature, isn't tested here.", "the_layer_alone_in_rev-vdW-DF2": {"copies_by_their_bonds": {"C to 1 Ir (×2); O to 1 Ir (×2)": 2, "C to 1 Ir (×2); O to 1 Ir": 1}}, "known_errors": ["Against 9 binding energies of H, O and small molecules on Ru, Rh and Ir, derived from measurements, the mean absolute error was 0.33 eV (29% of the mean size) in rev-vdW-DF2, 0.49 (43%) in r²SCAN+rVV10, 0.33 (29%) in optB88-vdW and 0.29 (25%) in RPBE. In rev-vdW-DF2, all of them were too strong. RPBE's error is mostly that of NH₃ and two alkanes, which it binds too weakly or not at all. In rev-vdW-DF2, 7 differences between them of over 0.2 eV (0.61 on average) were 25% off, and 100% had the right sign. So rev-vdW-DF2 missed our pass mark (0.2 eV and 25%, with differences under 50% off and 85% right in sign). Trends between faces are barely tested. No measured case had a halogen, a precursor or a large ligand, or was on Mo or a compound.", "That check is of clean faces. Among spectators only two values were checked, water's binding among O on Ru and CO's barrier to burning among O on Rh (with 0.44 of a layer, against the measured 0.5), and the mean absolute error was 0.18 eV (20% of the mean size) in rev-vdW-DF2, 0.33 (37%) in r²SCAN+rVV10, 0.18 (21%) in optB88-vdW and 0.27 (30%) in RPBE. These are too few for a pass.", "A lower arrangement may exist. A fragment that is no step's reactant has seldom had such a start.", "Of 161 random states and tops on covered faces, a search twice as long from another seed found one lower by over 0.1 eV for 29 (18%), by 1.12 eV at most, and only a higher one for 25. It found one for 1 of the 2 that had none.", "In 14 random cases with no spin in the narrower cells, VASP's r²SCAN+rVV10 gave the saddles' heights over their two ends within 0.008 eV of this program's on average (1.0% of their mean size), and 0.04 eV at worst."], "search": "The learned potential PET-MAD relaxed 66 starts, and then 32 changes to the lowest. Some were set aside, as it bonded to a spectator (4 starts); a spectator broke up (1 start). Another learned potential relaxed the lowest again. DFT relaxed 4 of the proposed structures.", "reaction": "NH3(g) → NH2* + 0.5 H2(g)", "its_energy_eV": {"covered": {"rev-vdW-DF2": -1.38, "r²SCAN+rVV10": -1.48, "optB88-vdW": -1.38, "RPBE": -0.88, "range": "0.60 eV, 47% of their mean size (0.10 eV without RPBE)", "signs": "agree"}, "clean": {"rev-vdW-DF2": -1.3, "r²SCAN+rVV10": -1.43, "optB88-vdW": -1.29, "RPBE": -0.83}}, "rise_from_the_clean_face_eV": {"rev-vdW-DF2": -0.08, "r²SCAN+rVV10": -0.06, "optB88-vdW": -0.09, "RPBE": -0.05, "range": "0.04 eV, of values near zero (0.03 eV without RPBE)", "signs": "agree"}, "in_rev-vdW-DF2": {"bonded": "N to 2 Ir", "bonded_on_the_clean_face": "N to 2 Ir", "bonds_to_the_slab_Å": {"N1–Ir(s)": [2.08, 2.08]}, "own_bonds_Å": {"N1–H2": 1.02, "N1–H3": 1.02}, "bader_charge_e": -0.19, "bader_charges_e": {"N1": -1.0, "H2": 0.4, "H3": 0.41}, "work_function_eV": {"the_layer_alone": 5.92, "with_it": 5.73}, "wavenumbers_cm-1": "105 346 522 696 766 799 1497 3350 3442", "to_the_nearest_spectators_Å": ["H3–F(l) 2.48", "H2–F(l) 4.21", "N1–O(l) 4.39"], "structure_Å": "N1 0.00 0.00 1.52; H2 0.89 0.18 2.00; H3 -0.75 -0.15 2.19; Ir(s) -0.48 1.27 -0.06; Ir(s) 0.06 -1.36 -0.06; F(l) -2.77 1.10 2.90; F(l) 3.43 3.02 3.78; O(l) -1.18 4.20 2.00"}, "notes": ["Some of the clean face's values are from a cell of another width."], "run_times": ["a search for a fragment's layers with the learned potential PET-MAD (218 atoms): 7,757 s on 16 vCPUs (AMD EPYC).", "anneals by molecular dynamics, and relaxations with a learned potential, and not DFT (162 atoms): 133 s on one shared H100.", "relaxations with a learned potential, and not DFT, 2 runs (162 to 165 atoms): 1 to 2 s each on one shared H100.", "rev-vdW-DF2 relaxation of a slab in our DFT code, 8 runs (162 to 165 atoms): 438 to 1,367 s each on 16 vCPUs (AMD EPYC, Intel Xeon).", "rev-vdW-DF2 single point on a slab in our DFT code, with a search for lower electronic states, 4 runs (162 to 165 atoms): 148 to 1,115 s each on 16 vCPUs (AMD EPYC, Intel Xeon).", "a search for a fragment's poses with the learned potential PET-MAD (123 atoms): 197 s on 16 vCPUs (AMD EPYC).", "a search for a fragment's poses among spectators with the learned potential PET-MAD (165 atoms): 1,180 s on 16 vCPUs (Intel Xeon).", "r²SCAN+rVV10 single point on a slab in our DFT code, with a search for lower electronic states, 2 runs (162 to 165 atoms): 319 to 336 s each on 16 vCPUs (AMD EPYC).", "optB88-vdW single point on a slab in our DFT code, with a search for lower electronic states, 2 runs (162 to 165 atoms): 113 to 232 s each on 16 vCPUs (AMD EPYC, Intel Xeon).", "RPBE single point on a slab in our DFT code, with a search for lower electronic states, 2 runs (162 to 165 atoms): 76 to 130 s each on 16 vCPUs (AMD EPYC).", "rev-vdW-DF2 force constants of an adsorbate by finite differences in our DFT code (165 atoms): 1,144 s on 16 vCPUs (Intel Xeon)."]}